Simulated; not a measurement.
{"formula": "Cu3Au7Al2", "space_group": "P-1", "property": "Mössbauer parameters", "of": {"nucleus": "197Au"}, "method": {"name": "r²SCAN", "program": "dft", "known_error": "Those of linear gold(I) were 11 to 38% too small, and those of square-planar gold(III) up to 1.9 mm/s off, most of all where the measured one is near zero."}, "notes": ["Spin–orbit coupling is left out, which can move the gradients at and beside Au. In our tests it moved some heavy elements' by next to nothing, and Bi's in Bi₂Se₃ by over half.", "The line was fitted to shifts from −1.47 to +2.45 mm/s, so one outside that range may be further off."], "values": {"sites": {"Au1": {"isomer_shift_mm_per_s": null, "quadrupole_splitting_mm_per_s": -3.16, "Vzz_1e21_V_per_m2": -27.7, "asymmetry": 0.69, "Vzz_axis": "at 28° to its shortest bond (to Cu)"}, "Au2": {"isomer_shift_mm_per_s": null, "quadrupole_splitting_mm_per_s": 1.03, "Vzz_1e21_V_per_m2": 9.53, "asymmetry": 0.37, "Vzz_axis": "towards a neighbouring Al"}, "Au3": {"isomer_shift_mm_per_s": null, "quadrupole_splitting_mm_per_s": 1.44, "Vzz_1e21_V_per_m2": 12.7, "asymmetry": 0.63, "Vzz_axis": "at 60° to its shortest bond (to Al)"}, "Au4": {"isomer_shift_mm_per_s": null, "quadrupole_splitting_mm_per_s": 1.34, "Vzz_1e21_V_per_m2": 12.4, "asymmetry": 0.31, "Vzz_axis": "at 80° to its shortest bond (to Al)"}}}, "structure": {"cell": {"a": 4.144, "b": 4.763, "c": 10.822, "alpha": 99.51, "beta": 90.77, "gamma": 112.98}, "sites": [["Cu", "1a", 0, 0, 0], ["Cu", "2i", 0.4874, 0.9518, 0.6096], ["Au", "1e", 0.5, 0.5, 0], ["Au", "2i", 0.165, 0.3189, 0.5473], ["Au", "2i", 0.2092, 0.428, 0.2793], ["Au", "2i", 0.4679, 0.9327, 0.8506], ["Al", "2i", 0.11, 0.2252, 0.7771]], "relaxed_in": "r²SCAN", "starting_structure": "a calculated one from the Alexandria database"}, "ground_state": {"method": "r²SCAN", "program": "dft", "energy_above_hull_meV_per_atom": 56, "magnetic_order": "none"}, "notes_on_the_results": {"notes": ["The parameters are for atoms at rest. Velocities are for the γ ray of 77.3 keV. The splitting has the sign of eQVzz, for the ground level's tabulated quadrupole moment Q of +547 mb (Stone, IAEA, INDC(NDS)-0833, 2021). A site's number counts its element's sites in the structure's order.", "At Au1 the isomer shift comes out as +2.49 mm/s.", "At Au2 the isomer shift comes out as +1.34 mm/s.", "At Au3 the isomer shift comes out as +1.41 mm/s.", "At Au4 the isomer shift comes out as +1.93 mm/s.", "By Löwdin's projections in the DFT code, Au1's d orbitals hold 9.73 electrons, and dxy + dx²−y² − (dxz + dyz)/2 − dz² is +0.04, with z along the axis of Vzz; Au3's d orbitals hold 9.69 electrons, and dxy + dx²−y² − (dxz + dyz)/2 − dz² is −0.03, with z along the axis of Vzz; Au4's d orbitals hold 9.68 electrons, and dxy + dx²−y² − (dxz + dyz)/2 − dz² is −0.01, with z along the axis of Vzz. These counts move charge from anions to cations, so they compare only between sites with like neighbours, and to about 0.03 electron. A positive imbalance makes Vzz more positive, but uneven p orbitals, which aren't counted, often outweigh it.", "The isomer shift is against a source in Pt, from the density at the nucleus by a straight line that is fitted to the measured shifts of 12 sites. It misses those by nearly a fifth of their range, so the shift isn't given as a value."]}, "run_times": {"this_property": ["r²SCAN single point with electric field gradients (12 atoms, 1,014 k-points): 64 s on 16 vCPUs (Intel Xeon).", "r²SCAN single point with electric field gradients on a coarser k-mesh as a check (12 atoms, 480 k-points): 24 s on 16 vCPUs (Intel Xeon).", "r²SCAN single point (12 atoms, 480 k-points): 20 s on 16 vCPUs (AMD EPYC).", "Together these used 29 vCPU-minutes."]}}